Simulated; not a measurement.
{"formula": "Ba2CaSnS4", "space_group": "P2/m", "property": "effective masses", "method": {"name": "r²SCAN+rVV10 without spin–orbit coupling or phonons, as the bare bands' conductivity masses, averaged over each edge's carriers at 300 K", "program": "The DFT code and BoltzTraP2 26.3.1", "known_error": "In our tests against HSE06 with spin–orbit coupling, r²SCAN's mean masses were 8% off for the electrons of 12 semiconductors and 13% off for the holes of nine, which were mostly too light."}, "notes": ["A carrier's mass is the harmonic mean over directions.", "The distance to the next band is the least at one k-point, among the states within 0.1 eV of the edge.", "Coordinates of k are in the reciprocal axes of the conventional cell.", "The remaining notes are on the crystal's structure and ground state.", "The gap in r²SCAN+rVV10 is typically 20 to 30% too narrow, by our tests."], "values": {"electron_mass_mₑ": 0.49, "electron_masses_by_direction_mₑ": {"along b": 0.4, "at 2° from [101]": 0.43, "at 3° from [10−1]": 0.75}, "electron_density_of_states_mass_mₑ": 0.73, "effective_density_of_conduction_states_at_300_K_per_cm3": 1.6e+19, "conduction_bottom_at": "Γ", "distance_to_the_next_conduction_band_eV": 0.0, "hole_mass_mₑ": 0.67, "hole_masses_by_direction_mₑ": {"at 6° from the normal to the ab plane": 0.44, "at 6° from a": 0.84, "along b": 0.97}, "hole_density_of_states_mass_mₑ": 0.76, "effective_density_of_valence_states_at_300_K_per_cm3": 1.7e+19, "valence_top_at": "zone-boundary point k = (0.5, 0.5, 0)", "distance_to_the_next_valence_band_eV": 1.33}, "structure": {"cell": {"a": 7.408, "b": 4.292, "c": 7.477, "beta": 109.38}, "sites": [["Ba", "1a", 0, 0, 0], ["Ba", "1f", 0, 0.5, 0.5], ["Ca", "1e", 0.5, 0.5, 0], ["Sn", "1g", 0.5, 0, 0.5], ["S", "2m", 0.2748, 0, 0.7629], ["S", "2n", 0.2722, 0.5, 0.2517]], "relaxed_in": "r²SCAN+rVV10", "starting_structure": "a calculated one from the Alexandria database"}, "ground_state": {"method": "r²SCAN+rVV10", "program": "dft", "energy_above_hull_meV_per_atom": 99, "magnetic_order": "none"}, "run_times": {"this_property": ["r²SCAN+rVV10 single point with band energies, 5 runs (8 atoms, 48 k-points): from 6 s (bands at 72 k-points) to 12 s (bands at 320 k-points) on 16 vCPUs (AMD EPYC), summing to 44 s.", "r²SCAN+rVV10 single point with band energies (8 atoms, 48 k-points, bands at 16 k-points): 12 s on 4 vCPUs (AMD EPYC).", "BoltzTraP2, band interpolation and Boltzmann transport (8 atoms, 3 bands, 589 irreducible k-points): 35 s on 4 vCPUs (AMD EPYC).", "Together these used 15 vCPU-minutes."]}}